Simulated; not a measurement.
{"formula": "AgHgF3", "space_group": "R3c", "property": "effective masses", "method": {"name": "r²SCAN without spin–orbit coupling or phonons, as the bare bands' conductivity masses, averaged over each edge's carriers at 300 K", "program": "The DFT code and BoltzTraP2 26.3.1"}, "notes": ["A carrier's mass is the harmonic mean over directions.", "The distance to the next band is the least at one k-point, among the states within 0.1 eV of the edge.", "Spin–orbit coupling on its heavy atoms can change the masses markedly.", "Spin–orbit coupling splits a degenerate valence top, and can make the holes' density-of-states mass lighter.", "The remaining notes are on the crystal's structure and ground state.", "The ground state's two gaps alone don't show whether spin–orbit coupling has inverted the bands.", "r²SCAN puts Cu's and Ag's filled d levels too high, so such a compound's gap is typically 1 to 2 eV too narrow, and can close.", "With spin–orbit coupling a gap in r²SCAN is usually too narrow, unless the bands are inverted, so it needn't be nearer the real one than the gap without."], "caution": "Some of these results are doubtful; see the notes after them.", "structure": {"cell": {"a": 6.272, "c": 12.811}, "sites": [["Ag", "6a", 0, 0, 0], ["Hg", "6a", 0, 0, 0.2695], ["F", "18b", 0.0557, 0.3738, 0.3126]], "relaxed_in": "r²SCAN", "starting_structure": "a calculated one, made by putting other elements into a structure from the Materials Project or the Crystallography Open Database and relaxing it with the learned potential PET-OMat"}, "values": {"electron_mass_mₑ": 0.41, "electron_masses_by_direction_mₑ": {"in the ab plane": 0.37, "along c": 0.54}, "electron_density_of_states_mass_mₑ": 0.41, "effective_density_of_conduction_states_at_300_K_per_cm3": 6.6e+18, "conduction_bottom_at": "Γ", "distance_to_the_next_conduction_band_eV": 3.77, "hole_mass_mₑ": 8.3, "hole_masses_by_direction_mₑ": {"in the ab plane": 6.5, "along c": 18}, "hole_density_of_states_mass_mₑ": 15, "effective_density_of_valence_states_at_300_K_per_cm3": 1.4e+21, "valence_top_at": "Γ", "distance_to_the_next_valence_band_eV": 0.0}, "ground_state": {"method": "r²SCAN", "program": "dft", "energy_above_hull_meV_per_atom": 36, "magnetic_order": "none"}, "notes_on_the_results": {"notes": ["Two bands meet at the valence top, to within 5 meV.", "The gap of these bands, 0.33 eV, is well under HSE06's with spin–orbit coupling, 1.48, so their edges may be other states than the real ones, or have other shapes.", "The remaining notes are on the crystal's structure and ground state.", "The crystal's relaxation moved far from the starting structure."], "on_the_method": {"known_error": "We have no test on bands as narrow as its holes', whose masses depend strongly on the functional, and whose real carriers often hop as small polarons."}}, "run_times": {"this_property": ["r²SCAN single point with band energies, 4 runs (10 atoms, 175 k-points): from 12 s (bands at 1 k-point) to 25 s (bands at 70 k-points) on 4 vCPUs (Intel Xeon), summing to 73 s.", "r²SCAN single point with band energies, 3 runs (10 atoms, 175 k-points): from 10 s to 31 s (both of those: bands at 320 k-points) on 16 vCPUs (Intel Xeon), summing to 52 s.", "BoltzTraP2, band interpolation and Boltzmann transport (10 atoms, 5 bands, 292 irreducible k-points): 21 s on 4 vCPUs (AMD EPYC).", "Together these used 20 vCPU-minutes."]}}